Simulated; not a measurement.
{"formula": "ZnCrSiO5", "space_group": "P-1", "property": "orbital make-up of the electronic states", "method": {"name": "r²SCAN+U (U = 1 eV on Cr), with Löwdin's projections of the states", "program": "our DFT code", "known_error": "In our tests on eleven compounds of Cr to Ni, VASP's U, which acts on other orbitals than our DFT code's, gave the d states 1 to 9 points more of the valence edge, in one made the lowest empty state another band's, and moved the d states' centre up by up to 0.4 eV and the anion's p down by up to 0.6 in the five where those were compared, while another choice of orbitals often changes a share by 10 to 60% of itself."}, "notes": ["Our DFT code projects the states on free atoms' orbitals, made orthogonal by Löwdin's method, and our own script averages over energy, so counts and shares are approximate.", "A shell's centre is the mean energy of the middle 80% of its filled states, over all its element's atoms, and its marks are the means around their 10% and 90% points. Its count includes its share of the bonds, so a formally empty shell has one too.", "What a shell has below the lowest energy that is counted, as in the 2s bands of N, O and F, is left out, so its count can be short.", "In our tests against measurement (in arXiv:1505.05245 and arXiv:2007.11150), r²SCAN put the d states of Zn and Cd 1.6 to 3.2 eV too high.", "Energies are from the valence-band top, and states are counted down to −12 eV, or −17 for Zn 3d. A shell may have gaps between its marks, so its centre is a mean and needn't be a level. Weight in a distant band can pull a mark far out, and the centre too.", "The U lowers the filled states of the shell that it acts on and raises the empty ones, so these figures depend on its size.", "The shares of the highest filled and the lowest empty state are means over any states that are degenerate with them. Those within 0.3 eV can differ, since a flatter band nearby can outweigh that state.", "The rest of the states lies in shells that aren't named, such as most elements' outer s, or in no orbital, as between the atoms. Most metals' empty p shells aren't projected on, so their neighbours' counts and shares take in part of that weight.", "The remaining notes are on the crystal's structure and ground state.", "r²SCAN+U can choose the wrong magnetic order, or give one to a crystal that really has none."], "caution": "The crystal's structure or ground state is in some doubt; see the notes after the results.", "structure": {"cell": {"a": 5.247, "b": 5.332, "c": 6.948, "alpha": 107.31, "beta": 107.8, "gamma": 98.52}, "sites": [["Zn", "2i", 0.2626, 0.6344, 0.2412], ["Cr", "1a", 0, 0, 0], ["Cr", "1b", 0, 0, 0.5], ["Si", "2i", 0.3206, 0.6314, 0.7471], ["O", "2i", 0.0868, 0.938, 0.256], ["O", "2i", 0.1305, 0.6715, 0.8958], ["O", "2i", 0.2278, 0.7483, 0.554], ["O", "2i", 0.32, 0.3082, 0.6546], ["O", "2i", 0.3495, 0.2483, 0.1063]], "relaxed_in": "r²SCAN+U (U = 1 eV on Cr)", "starting_structure": "a calculated one from the Alexandria database"}, "values": {"filled_shells": {"Zn 3d": {"electrons_per_atom": 9.9, "centre_eV": -4.63, "lower_mark_eV": -5.7, "upper_mark_eV": -2.6}, "Cr 3d": {"electrons_per_atom": 3.9, "centre_eV": -3.17, "lower_mark_eV": -6.1, "upper_mark_eV": -0.5}, "Si 3p": {"electrons_per_atom": 0.9, "centre_eV": -4.75, "lower_mark_eV": -6.3, "upper_mark_eV": -2.0}, "O 2p": {"electrons_per_atom": 5.1, "centre_eV": -3.34, "lower_mark_eV": -6.3, "upper_mark_eV": -1.0}}, "shares_within_0.3_eV_of_the_valence_band_top_percent": {"O 2p": 53, "Cr 3d": 37, "Zn 3d": 4, "the rest": 5}, "shares_within_0.3_eV_of_the_conduction_band_bottom_percent": {"Cr 3d": 62, "O 2p": 34, "Si 3p": 1, "the rest": 3}, "shares_of_the_highest_filled_state_percent": {"O 2p": 59, "Cr 3d": 32, "Zn 3d": 5, "the rest": 4}, "shares_of_the_lowest_empty_state_percent": {"Cr 3d": 68, "O 2p": 27, "Si 3p": 2, "the rest": 2}, "other_spins_edge_below_the_valence_band_top_eV": 0.58, "other_spins_edge_above_the_conduction_band_bottom_eV": 1.92, "top_and_bottom_have_opposite_spins": false}, "ground_state": {"method": "r²SCAN+U", "program": "our DFT code", "energy_above_hull_meV_per_atom": 90, "magnetic_order": "ferromagnetic", "kind_of_order_is_decided_in_this_method": false}, "notes_on_the_results": {"notes": ["The remaining notes are on the crystal's structure and ground state.", "The magnetic order is undecided, since the lowest states are too close to rank with confidence.", "The gap depends on the order: in r²SCAN+U and on the same k-points, another state, with opposed spins and no net moment, has a gap that is 0.21 eV wider.", "The electrons with a U may settle in several states, and this is the lowest that a search found in this cell.", "In our tests on oxides of tetravalent or pentavalent Cr, so narrow a gap in r²SCAN with a U was typically a quarter of HSE06's. So it may be several times too narrow, though the only one that we could set against measurement was too wide."]}, "run_times": {"this_property": ["Our DFT code, r²SCAN+U single point with density of states (16 atoms, 180 k-points, 1,188-point k-mesh for the density of states, spin-polarised): 95 s on 16 vCPUs (AMD EPYC)."]}}